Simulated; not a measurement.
{"formula": "HfIr", "space_group": "P2_1/m", "property": "Bader charges", "method": {"name": "r²SCAN, with Bader's analysis of the density", "program": "our DFT code", "known_error": "In our tests on over 100 crystals, our DFT code's and VASP's mean charges of an element differed by 0.01 e in the median, and by about 0.3 e at most, in perchlorates, where our DFT code's match a calculation with all the electrons."}, "notes": ["A Bader charge is not an oxidation state: in a salt it's usually smaller, and in an alloy it also counts how the atoms share the space.", "Our own script averages the atoms' charges, and gives any maximum of the density on a bond between two like atoms of a non-metal or metalloid to those atoms.", "Electrons between the atoms, as in an electride, count as an atom's unless the density has a maximum there.", "The values leave out spin–orbit coupling."], "values": {"mean_charges_e": {"Hf": 1.74, "Ir": -1.74}, "mean_basin_volumes_Å3": {"Hf": 12.6, "Ir": 22.6}}, "structure": {"cell": {"a": 3.098, "b": 4.53, "c": 5.105, "beta": 100.01}, "sites": [["Hf", "2e", 0.0909, 0.25, 0.2797], ["Ir", "2e", 0.4386, 0.25, 0.8091]], "relaxed_in": "r²SCAN", "starting_structure": "a calculated one from the Materials Project"}, "ground_state": {"method": "r²SCAN", "program": "our DFT code", "energy_above_hull_meV_per_atom": 50, "magnetic_order": "none"}, "notes_on_the_results": {"notes": ["The remaining notes are on the crystal's structure and ground state.", "The crystal lies 50 meV per atom above another structure of this formula, one built by analogy with a form of ZrIr, in space group Cmcm."]}, "run_times": {"this_property": ["Our DFT code, r²SCAN single point with Bader charges (4 atoms, 3,060 k-points): 11 s on 16 vCPUs (AMD EPYC)."]}}